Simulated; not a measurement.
{"formula": "Mg6TiO8", "space_group": "Fm-3m", "property": "point defect", "of": {"defect": "Ti on Mg's site"}, "method": {"name": "r²SCAN supercell at one k-point, searched from several starting structures in PBEsol, corrected for its size, and set against HSE06's band edges", "program": "VASP 6.6.1, with our DFT code for the band edges and the permittivity, and pydefect 0.10.1 for the correction", "known_error": "This sort of defect wasn't checked systematically, but donors' levels deeper than 0.1 eV were 0.4 eV from measured ones on average, and anion vacancies' 0.6 eV; formation energies were 0.5 eV off for Schottky and Frenkel pairs, nearly all in halides, and a like calculation of neutral oxygen vacancies was 0.8 eV off."}, "notes": ["Each charge's spin was chosen at a k-point that splits degenerate levels, and in PBEsol unless another came close there, so a higher one may be the true one. Only the nearest neighbours are listed, so longer bonds may be left out.", "The remaining notes are on the crystal's structure and ground state.", "In a wide-gap oxide of Ti, V, Nb, Ta, Mo or W, the gap in r²SCAN is typically 0 to 15% below the measured edge of absorption, by our tests."], "caution": "Some of these results are doubtful; see the notes after them.", "values": {"stable_charges": null, "transition_levels": null, "formation_energy_with_fermi_level_at_valence_band_top_eV": null, "formation_energy_with_fermi_level_in_mid_gap_eV": null}, "structure": {"cell": {"a": 8.427}, "sites": [["Mg", "24d", 0, 0.25, 0.25], ["Ti", "4a", 0, 0, 0], ["O", "8c", 0.25, 0.25, 0.25], ["O", "24e", 0.2319, 0, 0]], "relaxed_in": "r²SCAN", "starting_structure": "a calculated one, made by putting other elements into a structure from the Materials Project or the Crystallography Open Database and relaxing it with the learned potential PET-OMat"}, "ground_state": {"method": "r²SCAN", "program": "our DFT code", "energy_above_hull_meV_per_atom": 32, "magnetic_order": "none"}, "notes_on_the_results": {"notes": ["Charges from +2 to −2 were calculated, in a supercell of 90 atoms whose images lie 10.3 Å apart. There, at one mean-value k-point, away from Γ, VASP relaxed 16 defect structures with PBEsol, and then, with r²SCAN, the best at each charge that the defect held. A relaxation stops, often at its first step in the second functional, once it is predicted to gain under 4 meV more in the first or 8 meV in the second, and that gain is counted. One that runs out of steps may have up to 50 meV left. The size correction (after Kumagai and Oba) uses a static permittivity of 11.9.", "The band edges are HSE06's, by our DFT code, 5.5 eV apart. Aligned by the mean electrostatic potential, HSE06's valence-band top lies 0.80 eV below r²SCAN's, and its conduction-band bottom 0.55 eV above r²SCAN's, whose gap is 4.12 eV with the supercell's settings. Unless it is said below, a deep level stays put while those edges move, so its depth changes by that edge's shift.", "The defect's levels aren't settled, since at a charge of −1 a run didn't finish or didn't settle.", "The study goes on without counting those runs of the defect, so none of the numbers below is settled. As the Fermi level rises through the gap, the defect's charge goes from +2 to +1, then 0. (+2/+1) lies 3.28 eV above the valence-band top and 2.19 eV below the conduction-band bottom. (+1/0) lies 4.31 eV above the valence-band top and 1.16 eV below the conduction-band bottom. But one of the defect's orbitals is on the border between those that move with their band edge and those that don't, which leaves its acceptor level (between 5.10 and 5.47 eV above the valence-band top) unsettled.", "At a charge of +2, it has 6 O at 1.98 to 2.01 Å, where Mg had 6 O at 2.11 Å. At a charge of +1, with one unpaired electron and 87% of the atoms' spin on one Ti, it has 6 O at 2.05 to 2.12 Å, where Mg had 6 O at 2.11 Å. At a charge of 0, with two unpaired electrons and 67% of the atoms' spin on one Ti, it has 6 O at 2.13 Å, where Mg had 6 O at 2.11 Å.", "Formation energy, not settled: −1.29 eV with the Fermi level in mid-gap (−6.76 eV at the valence-band top and 0.83 eV at the conduction-band bottom), under the conditions of growth that favour the defect most, with chemical potentials, counted from the elements at 0 K, of −0.96 eV for Ti and −1.30 eV for Mg, in equilibrium with solid MgO from the Materials Project and solid TiO from the Materials Project. Under the conditions that favour it least, it costs 3.55 eV more. Where the energy is below zero, the defect would form until it had moved the Fermi level. These energies put the crystal 32 meV per atom above its competing phases of other formulas, so it is taken as level with them, which narrows the chemical potentials' range or fixes them.", "At a charge of +1 the defect can capture a hole from the valence-band top, which frees 3.28 eV. Its luminescence isn't settled, since its levels aren't, so these numbers are only for information. The atoms then move, by 1.1 amu^½ Å in mass-weighted distance, and give 1.09 eV to phonons, so the emission peaks at 2.20 eV. Of that relaxation, 0.38 eV is the correction for the cell's size, mostly for the ions' polarisation beyond it. The motion and its forces are only those within the cell. By the forces that set off that motion, the phonons' mean energy is 76 meV, and so the Huang–Rhys factor is 14. That makes the band 0.68 eV wide at half its height in the cold, and 0.71 eV at 300 K. The two states' parabolas cross 1.1 eV up, which is the classical barrier to capture without light. Any error in HSE06's gap passes into these energies.", "At a charge of −1 at least one starting structure didn't settle, or rearranged the whole cell, and is left out. Where Ti has a partly filled d or f shell, its levels are less sure, since r²SCAN misplaces such a shell."]}, "run_times": {"this_property": ["Our DFT code, r²SCAN single point (15 atoms, 4×4×4 k-mesh): 7 s on 4 vCPUs (AMD EPYC).", "Our DFT code, HSE06 single point with band energies (15 atoms, 4×4×4 k-mesh, bands at 1 k-point): 16 s on 16 vCPUs (AMD EPYC).", "Our DFT code, r²SCAN single point with band energies (15 atoms, 5×5×5 k-mesh, bands at 4 k-points): 6 s on 4 vCPUs (AMD EPYC).", "Our DFT code, r²SCAN DFPT Γ-point phonons, permittivity and Born charges with their ground state (15 atoms, 4×4×4 k-mesh, further k-points of its own for the field's response): 20 s on 16 vCPUs (AMD EPYC).", "pydefect, finite-size charge corrections, 16 runs: 2 to 4 s each on 4 vCPUs, summing to 40 s.", "Its runs, timed or not, include those on the perfect crystal, and any on an element, but not those behind its hull of competing phases."]}}